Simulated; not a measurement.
{"property": "hyperfine couplings of a paramagnetic defect, as ESR and ENDOR would see them", "host": "4H-SiC", "formula": "SiC", "defect": "C on a site of Si next to Cl on a site of C", "symbol": "C_Si–Cl_C", "charge": 0, "spin_S": "1/2", "lies_on": "the hexagonal site of C and the quasi-cubic site of Si", "method": "Every coupling is calculated by DFT, and not measured, in the plane-wave PAW program VASP 6.6.1 (a patched build), with the tensors as in Szász, Hornos, Marsman and Gali (Phys. Rev. B 88, 075202). Each is under its method's name: the screened hybrid HSE06; DD-PBE0, an unscreened hybrid with a share of 1/ε∞ = 0.151 of exact exchange (with ε∞ from r²SCAN in our DFT code); the meta-GGA r²SCAN; or the GGA PBEsol. With less exact exchange a trapped carrier tends to spread further. The cell has 160 sites, on r²SCAN's lattice from our DFT code, with the Γ point alone, a cutoff of 400 eV and the PAW files C, Cl_GW and Si_GW. The starting structure and the spin came from an earlier search over sites, shapes and spins, in r²SCAN and HSE06 in our DFT code. HSE06 relaxed it at that spin, aiming at forces under 0.05 eV/Å. Each method was then made self-consistent at that one structure and spin, from HSE06's orbitals. To show the one k-point's error, which is probably smaller in the hybrids, PBEsol was also run on a 2×2×2 Monkhorst–Pack mesh. The contact term includes VASP's perturbative term for the core's polarisation at C, which VASP finds with a GGA's potential in every method. It leaves out the frozen core's polarisation at Cl and Si. The calculation is scalar-relativistic, with no spin–orbit coupling, and so has no g shift and no orbital term. It has no vibrations either. Nuclear spins, moments and abundances are from EasySpin's table, after Stone (IAEA INDC(NDS)-0658 and 0650).", "lab_check": "For nuclei other than transition-metal guests' own, the method passed its check against 73 measured couplings of 45 centres: HSE06's median error in a coupling's size was 7%, with 65 within 30%. DD-PBE0's was 7%, r²SCAN's 10% and PBEsol's 19%. HSE06's median error in 16 measured quadrupole couplings' sizes was 8%, and 58 of 71 centres had the point group of their source's model. Signs weren't checked, and many of the measured values were read from abstracts or from others' tables. Another 8 measured centres have no finished calculation.", "known_error": "In tests in HSE06 on a few centres, the largest coupling of the atom with the most spin changed by up to 7% in a cell twice as large (5 centres, in SiC, AlN, Si₃N₄ and HfO₂), by up to 3% with a higher cutoff and finer grids (9 centres), and by under 1% when relaxed further (10). In the first two of those tests, weaker couplings changed by up to 11% and 6%. All of those were at the Γ point. For five more centres in smaller cells of InGaZnO₄, In₂O₃ and ZnO, three of them at a mean-value point, the higher cutoff and finer grids changed none by over 4%. In narrower gaps the spin reaches further, and the errors are larger: for Se⁺ in Si, in PBEsol, 512 sites on a mesh changed the nearest Si's coupling by about 20%, and a weaker one by over a factor of two. Each PAW file was tested on a few small radicals or free ions, against all-electron X2C in PySCF in the same functional, with the coupling's operator by our own code. Each isotope below has VASP's error in a for the worst test with s-like spin, and for the worst with pure p or d spin, whose a comes from polarisation alone, where there was such a test. Those errors are percentages of the all-electron HSE06 value, and a positive one lies on the side away from zero. With p or d spin, much of r²SCAN's and PBEsol's difference from HSE06 in a is this error in the core's treatment, so b and the atoms' spins compare the functionals more fairly. The field gradients weren't tested in that way. Quadrupole couplings of B, Zn, Ga, Ge and In may be somewhat off. Searching 61 defects again, with three times the random moves, found a lower state at 7 of their 183 stable charges (4%).", "definitions": "Couplings are for H = S·A·I, with the state's whole spin S, and include the sign of the isotope's magnetic moment. The isotropic part a is the contact term. The axial part b is half of the dipolar principal value of largest size, so an axial tensor has a + 2b along its axis and a − b across it. At g = 2, 28.0 MHz splits a line by 1 mT. Vzz is the electric field gradient's principal value of largest size, and η is |Vxx − Vyy|/|Vzz|. In the methods other than HSE06, b and Vzz are from the principal values whose axes lie nearest to HSE06's. An atom's spin is the net spin, in electrons, of all the space that is nearer to it than to any other atom, so a vacancy's is shared among its neighbours. The parts by angular momentum are those within its PAW sphere, which misses much of a diffuse orbital and can take in some of a neighbour's. Places are in Å from the defect's middle. They and the axes are in the Cartesian frame of the primitive cell below. A small v is a vacancy.", "structure_in_HSE06": {"in_words": "One Cl lies on a 4-fold site of C, with 3 Si at 2.18 to 2.51 Å and 1 C at 2.67 Å. One C lies 0.82 Å from a 4-fold site of Si, with 3 C at 1.60 to 1.61 Å. Those two atoms are 2.67 Å apart.", "atoms_as_element_x_y_z_spin": ["Cl 0.00 1.26 -0.44 0.02", "C 0.00 -1.26 0.44 0.00", "C 1.38 -1.35 -0.38 0.00", "C 0.00 -0.56 1.89 0.00", "C -1.38 -1.36 -0.37 0.00", "Si -1.77 2.34 0.25 0.00", "Si 1.77 2.34 0.25 0.00", "Si 1.47 -3.13 0.19 0.00", "Si 0.00 -2.29 2.60 0.00", "Si -1.48 -3.14 0.19 0.00", "Si 0.00 1.30 -2.95 0.33"]}, "spin_on_all_atoms_by_element": {"HSE06": {"C": 0.29, "Cl": 0.02, "Si": 0.69}, "DD-PBE0": {"C": 0.29, "Cl": 0.02, "Si": 0.69}, "r²SCAN": {"C": 0.29, "Cl": 0.02, "Si": 0.69}, "PBEsol": {"C": 0.31, "Cl": 0.02, "Si": 0.67}, "PBEsol on the mesh": {"C": 0.32, "Cl": 0.02, "Si": 0.66}}, "isotopes": {"³⁵Cl": {"I": "3/2", "γ/2π_MHz/T": 4.177, "Q_barn": -0.0817, "natural_abundance_percent": 75.78, "tests_on_radicals": {"with s-like spin": {"all_electron_a_in_HSE06_MHz": 75.1, "VASP's_error_percent": {"HSE06": 2, "r²SCAN": -10, "PBEsol": 9}}, "with pure p spin": {"all_electron_a_in_HSE06_MHz": -17.0, "VASP's_error_percent": {"HSE06": -28, "r²SCAN": 82, "PBEsol": -97}}, "VASP's_error_in_b_in_HSE06_percent": 0}}, "¹³C": {"I": "1/2", "γ/2π_MHz/T": 10.708, "natural_abundance_percent": 1.07, "tests_on_radicals": {"with s-like spin": {"all_electron_a_in_HSE06_MHz": 288, "VASP's_error_percent": {"HSE06": 1, "r²SCAN": 9, "PBEsol": 5}}, "with pure p spin": {"all_electron_a_in_HSE06_MHz": 83.2, "VASP's_error_percent": {"HSE06": 5, "r²SCAN": 40, "PBEsol": 19}}, "VASP's_error_in_b_in_HSE06_percent": 3}}, "²⁹Si": {"I": "1/2", "γ/2π_MHz/T": -8.465, "natural_abundance_percent": 4.6832, "tests_on_radicals": {"with s-like spin": {"all_electron_a_in_HSE06_MHz": -416, "VASP's_error_percent": {"HSE06": 1, "r²SCAN": -5, "PBEsol": 2}}, "with pure p spin": {"all_electron_a_in_HSE06_MHz": -145, "VASP's_error_percent": {"HSE06": 3, "r²SCAN": -15, "PBEsol": 8}}, "VASP's_error_in_b_in_HSE06_percent": -1}}}, "about_the_shells": "No symmetry was imposed on the runs. The approximate point group has those of the crystal's operations that keep the nearby atoms within 0.07 Å (0.2 Å in a flexible network, if its bonds match), and the main spins and their couplings within 15%, in HSE06 or on a mesh if one was run. Spins and tensors are averaged over it, since the supercell and its k-point often have less symmetry than the defect. Where they split like nuclei by more than that, the group found is too low. A shell is the nuclei of one element that lie about as far from the defect's middle and whose principal values match within about 5% of the largest, by symmetry or by chance. Its values are their mean, and its place, neighbours and axis are those of one of them. Only the defect's own atoms, those with the most spin and the most strongly coupled are given, and none that lies nearly as close to the defect's image in the next cell. The values are for one frozen structure, whose spin can be gathered on fewer atoms than ESR finds. A real centre that hops or tunnels between like distortions shows their average, and one on another of the host's sites may differ.", "approximate_point_group": "Cs", "shells": [{"nucleus": "³⁵Cl", "count": 1, "role": "the defect's own", "place_Å": "0.00 1.26 -0.44", "from_the_nearest_atom_with_the_most_spin_Å": 2.51, "neighbours": "3 Si at 2.18 to 2.51 Å", "spin_on_each_atom": {"HSE06": 0.019, "DD-PBE0": 0.019, "r²SCAN": 0.018, "PBEsol": 0.019, "PBEsol on the mesh": 0.019}, "spin_in_its_sphere_in_HSE06": {"s": 0.004, "p": 0.01, "d": 0.002}, "isotropic_a_MHz": {"HSE06": 34.8, "DD-PBE0": 33.7, "r²SCAN": 32.4, "PBEsol": 31.0, "PBEsol on the mesh": 37.4}, "axial_b_MHz": {"HSE06": 2.67, "DD-PBE0": 2.65, "r²SCAN": 2.54, "PBEsol": 2.6, "PBEsol on the mesh": 2.63}, "principal_values_in_HSE06_MHz": [40.2, 32.2, 32.2], "axis_of_b_in_HSE06": "0.00 -0.20 0.98", "quadrupole_coupling_eQVzz/h_MHz": {"HSE06": 26.2, "DD-PBE0": 26.0, "r²SCAN": 25.8, "PBEsol": 25.1, "PBEsol on the mesh": 25.1}, "η_in_HSE06": 0.68}, {"nucleus": "¹³C", "count": 1, "role": "the defect's own", "place_Å": "0.00 -1.26 0.44", "from_the_nearest_atom_with_the_most_spin_Å": 4.25, "neighbours": "3 C at 1.60 to 1.61 Å", "spin_on_each_atom": {"HSE06": 0.0, "DD-PBE0": 0.001, "r²SCAN": 0.001, "PBEsol": 0.001, "PBEsol on the mesh": 0.001}, "isotropic_a_MHz": {"PBEsol": 4.51, "PBEsol on the mesh": 1.54}, "core's_part_of_a_in_HSE06_MHz": 0.12, "axial_b_MHz": {"HSE06": 0.15, "DD-PBE0": 0.15, "r²SCAN": 0.17, "PBEsol": 0.13, "PBEsol on the mesh": 0.22}, "principal_values_in_HSE06_MHz": [3.02, 2.6, 2.53], "axis_of_b_in_HSE06": "0.00 0.02 1.00"}, {"nucleus": "²⁹Si", "count": 1, "role": "the one with the most spin in HSE06", "place_Å": "0.00 1.30 -2.95", "neighbours": "3 C at 1.83 Å, 1 Cl at 2.51 Å and 2 Si at 2.64 to 2.65 Å", "spin_on_each_atom": {"HSE06": 0.328, "DD-PBE0": 0.314, "r²SCAN": 0.327, "PBEsol": 0.272, "PBEsol on the mesh": 0.278}, "spin_in_its_sphere_in_HSE06": {"s": 0.016, "p": 0.135, "d": 0.016}, "isotropic_a_MHz": {"HSE06": -129, "DD-PBE0": -121, "r²SCAN": -148, "PBEsol": -112, "PBEsol on the mesh": -106}, "axial_b_MHz": {"HSE06": -46.3, "DD-PBE0": -44.7, "r²SCAN": -45.1, "PBEsol": -39.1, "PBEsol on the mesh": -40.4}, "principal_values_in_HSE06_MHz": [-222, -83.0, -82.9], "axis_of_b_in_HSE06": "0.00 0.00 1.00"}, {"nucleus": "¹³C", "count": 1, "place_Å": "0.00 -0.53 -3.02", "from_the_nearest_atom_with_the_most_spin_Å": 1.83, "neighbours": "4 Si at 1.83 to 1.89 Å", "spin_on_each_atom": {"HSE06": 0.03, "DD-PBE0": 0.03, "r²SCAN": 0.028, "PBEsol": 0.03, "PBEsol on the mesh": 0.031}, "spin_in_its_sphere_in_HSE06": {"s": 0.004, "p": 0.004}, "isotropic_a_MHz": {"HSE06": 26.8, "DD-PBE0": 26.6, "r²SCAN": 30.8, "PBEsol": 25.7, "PBEsol on the mesh": 21.1}, "core's_part_of_a_in_HSE06_MHz": -0.12, "axial_b_MHz": {"HSE06": 1.98, "DD-PBE0": 1.92, "r²SCAN": 1.97, "PBEsol": 1.76, "PBEsol on the mesh": 1.95}, "principal_values_in_HSE06_MHz": [30.7, 24.9, 24.7], "axis_of_b_in_HSE06": "0.00 -0.60 0.80"}, {"nucleus": "¹³C", "count": 2, "place_Å": "-1.59 2.21 -3.01", "from_the_nearest_atom_with_the_most_spin_Å": 1.83, "neighbours": "4 Si at 1.83 to 1.91 Å", "spin_on_each_atom": {"HSE06": 0.031, "DD-PBE0": 0.031, "r²SCAN": 0.03, "PBEsol": 0.031, "PBEsol on the mesh": 0.032}, "spin_in_its_sphere_in_HSE06": {"s": 0.003, "p": 0.004}, "isotropic_a_MHz": {"HSE06": 23.6, "DD-PBE0": 23.2, "r²SCAN": 27.1, "PBEsol": 21.7, "PBEsol on the mesh": 20.6}, "core's_part_of_a_in_HSE06_MHz": -0.42, "axial_b_MHz": {"HSE06": 2.15, "DD-PBE0": 2.09, "r²SCAN": 2.2, "PBEsol": 1.91, "PBEsol on the mesh": 2.04}, "principal_values_in_HSE06_MHz": [27.9, 21.5, 21.3], "axis_of_b_in_HSE06": "-0.57 0.34 0.75"}, {"nucleus": "¹³C", "count": 1, "place_Å": "0.01 -2.27 -5.52", "from_the_nearest_atom_with_the_most_spin_Å": 4.4, "neighbours": "4 Si at 1.88 to 1.89 Å", "spin_on_each_atom": {"HSE06": 0.016, "DD-PBE0": 0.016, "r²SCAN": 0.016, "PBEsol": 0.016, "PBEsol on the mesh": 0.016}, "spin_in_its_sphere_in_HSE06": {"s": 0.004, "p": 0.008}, "isotropic_a_MHz": {"HSE06": 24.9, "DD-PBE0": 25.4, "r²SCAN": 25.4, "PBEsol": 27.1, "PBEsol on the mesh": 22.7}, "core's_part_of_a_in_HSE06_MHz": -0.9, "axial_b_MHz": {"HSE06": 1.4, "DD-PBE0": 1.38, "r²SCAN": 1.38, "PBEsol": 1.32, "PBEsol on the mesh": 1.43}, "principal_values_in_HSE06_MHz": [27.6, 23.5, 23.4], "axis_of_b_in_HSE06": "0.00 0.77 0.64"}, {"nucleus": "²⁹Si", "count": 1, "place_Å": "0.00 -0.49 -4.91", "from_the_nearest_atom_with_the_most_spin_Å": 2.65, "neighbours": "4 C at 1.88 to 1.89 Å", "spin_on_each_atom": {"HSE06": 0.056, "DD-PBE0": 0.055, "r²SCAN": 0.054, "PBEsol": 0.051, "PBEsol on the mesh": 0.051}, "spin_in_its_sphere_in_HSE06": {"s": 0.003, "p": 0.001, "d": 0.014}, "isotropic_a_MHz": {"HSE06": -23.4, "DD-PBE0": -23.6, "r²SCAN": -20.4, "PBEsol": -24.5, "PBEsol on the mesh": -24.6}, "axial_b_MHz": {"HSE06": -1.14, "DD-PBE0": -1.2, "r²SCAN": -0.99, "PBEsol": -1.32, "PBEsol on the mesh": -1.31}, "principal_values_in_HSE06_MHz": [-25.7, -22.3, -22.3], "axis_of_b_in_HSE06": "0.00 1.00 0.04"}, {"nucleus": "²⁹Si", "count": 2, "place_Å": "-1.53 2.17 -4.92", "from_the_nearest_atom_with_the_most_spin_Å": 2.65, "neighbours": "4 C at 1.88 to 1.91 Å and 1 Si at 2.65 Å", "spin_on_each_atom": {"HSE06": 0.058, "DD-PBE0": 0.056, "r²SCAN": 0.055, "PBEsol": 0.052, "PBEsol on the mesh": 0.052}, "spin_in_its_sphere_in_HSE06": {"s": 0.002, "p": 0.002, "d": 0.015}, "isotropic_a_MHz": {"HSE06": -20.6, "DD-PBE0": -21.3, "r²SCAN": -18.2, "PBEsol": -24.1, "PBEsol on the mesh": -21.1}, "axial_b_MHz": {"HSE06": -1.24, "DD-PBE0": -1.3, "r²SCAN": -1.08, "PBEsol": -1.43, "PBEsol on the mesh": -1.42}, "principal_values_in_HSE06_MHz": [-23.1, -19.4, -19.3], "axis_of_b_in_HSE06": "0.86 -0.51 0.10"}], "agreement_between_methods": {"about": "Each is against HSE06. The overlap is 1 − Σ|s − s′|/Σ(|s| + |s′|) over all atoms, and is 1 where their spins are the same. The counts and the mean are over the shells above that have a principal value of 5 MHz or more in HSE06, and the mean is of the changes' sizes, in the principal value whose axis lies nearest to that of HSE06's largest.", "DD-PBE0": {"overlap_of_the_atoms'_spins": 0.98, "shells_with_the_same_sign_of_a": "7 of 7", "same_strongest_shell": true, "mean_change_in_the_largest_principal_value_percent": 2}, "r²SCAN": {"overlap_of_the_atoms'_spins": 0.99, "shells_with_the_same_sign_of_a": "7 of 7", "same_strongest_shell": true, "mean_change_in_the_largest_principal_value_percent": 10}, "PBEsol": {"overlap_of_the_atoms'_spins": 0.92, "shells_with_the_same_sign_of_a": "7 of 7", "same_strongest_shell": true, "mean_change_in_the_largest_principal_value_percent": 10}}, "host_crystal": {"space_group": "P6_3mc", "primitive_cell_Å": ["3.0779 0.0000 0.0000", "-1.5390 2.6655 0.0000", "0.0000 0.0000 10.0772"], "supercell_matrix": [[0, 4, 0], [2, -1, -1], [-5, -2, 0]], "nearest_image_Å": 12.3}, "run_times": ["a rough start in PBEsol or PBEsol+U, an HSE06 relaxation, and the couplings in HSE06 and then in the three other methods, and in PBEsol on a mesh, in VASP (160 atoms): 2,835 s on 16 vCPUs (Intel Xeon)."]}